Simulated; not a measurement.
{"formula": "NiMn2Cl6", "space_group": "C2/m", "property": "relaxed structure and formation energy", "method": {"name": "r²SCAN+U+rVV10 (U = 2.4 eV on Ni and 1.7 eV on Mn)", "program": "dft", "known_error": "On oxides and halides with a U in our tests, it missed measured formation enthalpies by 0.03 eV per atom and volumes by 2% on average. Its competing phases and elements may have used any of our builds. Put on one zero, their energies agreed within 0.13 meV per atom in nine of ten, but about one magnetic run in fifty ended in another state."}, "notes": ["A learned potential took the relaxation's first steps, and DFT finished it. No distortion of lower symmetry was looked for, except any that an order of spins or orbitals brings, so the crystal may be unstable against one.", "The hull is built from a list of measured and predicted phases of these elements, in the same method. Most of those were relaxed by a learned potential and then loosely by DFT, which in a few left the potential's cell as it was.", "The energies of the metals with a U, and of O₂, F₂ and Cl₂, each have a shift that is fitted to measured formation enthalpies.", "A label such as Cl1 counts that element's sites, in the structure's order.", "The formation energy is relative to Ni's fitted energy, Mn's fitted energy and Cl₂'s fitted energy.", "Our list of phases has no other structure of this formula, so none was compared.", "Its gap is called direct or indirect in the zone of the magnetic cell, which is twice as large as the crystal's primitive cell and folds its bands.", "In our tests on five chlorides and bromides, the gap in r²SCAN with a U was up to 1.5 eV too narrow.", "r²SCAN+U+rVV10 can choose the wrong magnetic order, or give one to a crystal that really has none."], "values": {"formation_energy_eV_per_atom": -1.427, "energy_above_hull_meV_per_atom": 10, "band_gap_eV": 2.69, "gap_is_direct": false, "least_direct_gap_eV": 2.72, "density_g_per_cm3": 3.22, "volume_Å3_per_atom": 21.87, "magnetic_order": "antiferromagnetic", "kind_of_order_is_decided_in_this_method": true, "net_moment_μB_per_formula_unit": 0.0, "dimensions_of_bonding": 2, "is_polar": false, "nearest_neighbours_Å": {"Ni–Cl": 2.41, "Mn–Cl": 2.52}, "neighbours": {"Ni": "6 Cl (2 at 2.41 and 4 at 2.44 Å) [NiCl₆ octahedron, angles 85 to 95°]", "Mn": "6 Cl (2 at 2.52, 3 at 2.53 and 1 at 2.55 Å) [MnCl₆ octahedron, angles 85 to 94°]", "Cl1": "1 Ni at 2.41 Å and 2 Mn at 2.53 Å", "Cl2": "3 Mn (2 at 2.52 and 1 at 2.55 Å)", "Cl3": "2 Ni at 2.44 Å and 1 Mn at 2.53 Å"}, "shortest_distances_of_other_pairs_Å": {"Ni–Mn": 3.59, "Ni–Ni": 3.6, "Mn–Mn": 3.6}, "lowest_mixture_of_other_formulas": [{"formula": "MnCl2", "space_group": "R-3m", "share_of_atoms": 0.667, "formation_energy_eV_per_atom": -1.635, "structure_is_from": "the Materials Project"}, {"formula": "NiCl2", "space_group": "R-3m", "share_of_atoms": 0.333, "formation_energy_eV_per_atom": -1.039, "structure_is_from": "the Materials Project"}], "energy_above_that_mixture_meV_per_atom": 10}, "structure": {"cell": {"a": 13.193, "b": 3.604, "c": 8.557, "beta": 104.62}, "sites": [["Ni", "2a", 0, 0, 0], ["Mn", "4i", 0.3336, 0, 0.6707], ["Cl", "4i", 0.0281, 0, 0.29], ["Cl", "4i", 0.3044, 0, 0.3647], ["Cl", "4i", 0.3721, 0, 0.976]], "relaxed_in": "r²SCAN+U+rVV10 (U = 2.4 eV on Ni and 1.7 eV on Mn)", "before_relaxation": {"source": "a guess, made by putting other elements into another crystal's structure, and relaxing or resizing it with learned potentials", "space_group": "C2/m", "cell": {"a": 13.896, "b": 3.597, "c": 9.535, "beta": 112.75}, "sites": [["Ni", "2a", 0, 0, 0], ["Mn", "4i", 0.3341, 0, 0.6709], ["Cl", "4i", 0.0286, 0, 0.2655], ["Cl", "4i", 0.3039, 0, 0.3893], ["Cl", "4i", 0.3729, 0, 0.9525]]}}, "notes_on_the_results": {"notes": ["Through its 6 Cl, Ni shares edges with 2 Ni and 4 Mn. Through its 6 Cl, Mn shares edges with 2 Ni and 4 Mn.", "The strongest bonds, judged by their lengths, form layers, and the shortest contact between those is Cl–Cl at 3.65 Å.", "Occupations of the d shells' natural orbitals, out of 1 for each spin, with U = 1.7 eV on Mn and 2.4 eV on Ni: Ni, majority 1.00 × 5 and minority 1.00 × 3, 0.17, 0.16; Mn, majority 1.00 × 5 and minority 0.10 × 2, 0.02 × 3."]}, "run_times": {"relaxation_and_ground_state": ["The learned potential PET-OMat, first guess at the structure, which DFT may not use (9 atoms): 6 s on 4 vCPUs (AMD EPYC).", "r²SCAN+U+rVV10 single point, 8 runs (spin-polarised): from 10 s (9 atoms, 36 k-points, light settings) to 23 s (18 atoms, 18 k-points, light settings) on 4 vCPUs (Intel Xeon), summing to 2.2 min.", "r²SCAN+U+rVV10 single point, 18 runs (spin-polarised, light settings): from 4 s (9 atoms, 108 k-points) to 24 s (36 atoms, 32 k-points) on 16 vCPUs, summing to 3.0 min.", "r²SCAN+U+rVV10 relaxation, 5 runs (spin-polarised): from 7 s (9 atoms, 60 k-points, 2 steps) to 35 s (18 atoms, 100 k-points, 4 steps) on 16 vCPUs (Intel Xeon), summing to 99 s.", "r²SCAN+U+rVV10 single point with band energies, 2 runs (18 atoms, 100 k-points, spin-polarised): 27 s (bands at 31 k-points) and 56 s (bands at 66 k-points) on 16 vCPUs (Intel Xeon).", "Together these used 1.8 vCPU-hours."]}}